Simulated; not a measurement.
{"formula": "Mg6AgAu3", "space_group": "P2_1/m", "property": "Bader charges", "method": {"name": "r²SCAN, with Bader's analysis of the density", "program": "our DFT code", "known_error": "In our tests on over 100 crystals, our DFT code's and VASP's mean charges of an element differed by 0.01 e in the median, and by about 0.3 e at most, in perchlorates, where our DFT code's match a calculation with all the electrons."}, "notes": ["Sites are numbered by element in the order of the structure's list, and are given only where an element's atoms differ by 0.05 e or more.", "A Bader charge is not an oxidation state: in a salt it's usually smaller, and in an alloy it also counts how the atoms share the space.", "Our own script averages the atoms' charges, and gives any maximum of the density on a bond between two like atoms of a non-metal or metalloid to those atoms.", "Electrons between the atoms, as in an electride, count as an atom's unless the density has a maximum there.", "The values leave out spin–orbit coupling."], "structure": {"cell": {"a": 8.07, "b": 4.716, "c": 10.084, "beta": 107.66}, "sites": [["Mg", "2e", 0.0361, 0.25, 0.4141], ["Mg", "2e", 0.2431, 0.25, 0.9952], ["Mg", "2e", 0.3528, 0.25, 0.3135], ["Mg", "2e", 0.4159, 0.25, 0.6141], ["Mg", "2e", 0.6682, 0.25, 0.203], ["Mg", "2e", 0.8538, 0.25, 0.8209], ["Ag", "2e", 0.5473, 0.25, 0.9043], ["Au", "2e", 0.1291, 0.25, 0.7074], ["Au", "2e", 0.7205, 0.25, 0.5249], ["Au", "2e", 0.9716, 0.25, 0.1204]], "relaxed_in": "r²SCAN", "starting_structure": "a calculated one from the Alexandria database"}, "values": {"mean_charges_e": {"Mg": 1.53, "Ag": -2.03, "Au": -2.38}, "charges_of_unlike_sites_e": {"Mg1": 1.58, "Mg2": 1.56, "Mg3": 1.38, "Mg4": 1.54, "Mg5": 1.55, "Mg6": 1.57, "Au1": -2.0, "Au2": -2.88, "Au3": -2.26}, "mean_basin_volumes_Å3": {"Mg": 6.6, "Ag": 35.1, "Au": 36.1}}, "ground_state": {"method": "r²SCAN", "program": "our DFT code", "energy_above_hull_meV_per_atom": 44, "magnetic_order": "none"}, "run_times": {"this_property": ["Our DFT code, r²SCAN single point with Bader charges (20 atoms, 240 k-points): 29 s on 16 vCPUs (Intel Xeon)."]}}